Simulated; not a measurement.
{"formula": "C4H6O4", "space_group": "P2_1/c", "property": "phonon spectrum", "method": {"name": "harmonic phonons by finite displacements in r²SCAN+rVV10", "program": "The DFT code for the forces and phonopy 4.13 for the interpolation, with our own scripts for the force constants and sums", "known_error": "In our tests of r²SCAN on insulators without moments, the highest optical frequency at Γ, without any longitudinal shift, was typically 1.3% from the measured one (91 crystals) and the entropy at 298 K 1.2% (62), with nine in ten within about 6 and 4%, but one soft polar mode was 30% too low."}, "notes": ["The force constants are from frozen waves at 8 distinct wavevectors, on a superlattice that is at least 9 Å across.", "The LO–TO splitting is from Born charges and ε∞ found by perturbation theory with r²SCAN.", "The optical frequencies at Γ are without the shift of the longitudinal modes.", "The sums over the modes are given whether or not the crystal survives to each temperature, and leave out anharmonicity and thermal expansion.", "The low modes, which move whole molecules or free atoms against one another, weren't tested against measurement.", "An instability between the calculated wavevectors could be missed, as could a weak one to a uniform strain.", "The Debye temperature is that of a Debye spectrum with the same mean frequency, and can lie far from the usual one, which rests on the sound waves.", "The dispersion's lines are in the reciprocal axes of the conventional cell, and run from Γ up to the wave that doubles the primitive cell. A point with * is interpolated, which is least sure for the lowest branches, and can make a real mode imaginary. At ζ = 0 the longitudinal modes have their shift for that direction. On a superlattice under 10 Å across, a low mode with * can be off by half or more, as one was in our test of HfVGe. Here the interpolation may well make the lowest modes too soft.", "Wavevectors q are in the reciprocal axes of the conventional cell.", "The remaining notes are on the crystal's structure and ground state.", "In a crystal of molecules, the gap in r²SCAN+rVV10 was typically 35 to 45% narrower than by G₀W₀ in our tests."], "caution": "Some of these results are doubtful; see the notes after them.", "values": {"has_imaginary_modes": false, "highest_frequency_cm-1": 3097, "optical_frequencies_at_gamma_cm-1": [57, 73, 101, 108, 108, 117, 125, 152, 154, 162, 170, 175, 176, 208, 219, 251, 270, 336, 337, 393, 406, 547, 555, 585, 586, 597, 597, 654, 654, 695, 695, 800, 803, 922, 926, 948, 950, 979, 987, 1009, 1015, 1036, 1041, 1105, 1108, 1188, 1190, 1223, 1224, 1260, 1271, 1308, 1317, 1351, 1355, 1396, 1407, 1439, 1442, 1445, 1452, 1458, 1461, 1489, 1497, 1657, 1668, 1679, 1731, 2865, 2866, 2932, 2936, 3017, 3020, 3031, 3032, 3082, 3082, 3096, 3096], "highest_longitudinal_frequency_at_gamma_cm-1": 3097, "frequencies_at_zone_boundary_cm-1": {"q = (0, 1/2, 0)": [38, 38, 50, 50, 70, 70, 111, 111, 121, 121, 157, 157, 159, 159, 178, 178, 214, 214, 260, 260, 337, 337, 400, 400, 551, 551, 586, 586, 599, 599, 654, 654, 695, 695, 802, 802, 924, 924, 949, 949, 983, 983, 1019, 1019, 1038, 1038, 1107, 1107, 1190, 1190, 1227, 1227, 1267, 1267, 1312, 1312, 1357, 1357, 1401, 1401, 1440, 1440, 1453, 1453, 1460, 1460, 1493, 1493, 1663, 1663, 1731, 1731, 2866, 2866, 2936, 2936, 3020, 3020, 3031, 3031, 3082, 3082, 3096, 3096], "q = (1/2, 0, 0)": [64, 66, 91, 93, 94, 100, 111, 112, 119, 119, 145, 150, 178, 178, 199, 204, 206, 214, 224, 228, 289, 289, 454, 463, 539, 546, 573, 576, 590, 593, 638, 641, 724, 725, 801, 804, 919, 920, 953, 955, 981, 986, 1007, 1029, 1036, 1040, 1105, 1106, 1190, 1191, 1213, 1217, 1290, 1292, 1306, 1320, 1348, 1360, 1393, 1396, 1435, 1439, 1441, 1450, 1476, 1480, 1496, 1499, 1647, 1648, 1697, 1735, 2863, 2864, 2959, 3012, 3019, 3024, 3031, 3032, 3082, 3082, 3096, 3097], "q = (1/2, 1/2, 1/2)": [64, 64, 82, 82, 101, 101, 119, 119, 123, 123, 142, 142, 152, 152, 160, 160, 211, 211, 263, 263, 335, 335, 401, 401, 560, 560, 581, 581, 606, 606, 656, 656, 700, 700, 803, 803, 923, 923, 950, 950, 981, 981, 1009, 1009, 1032, 1032, 1105, 1105, 1188, 1188, 1218, 1218, 1279, 1279, 1305, 1305, 1360, 1360, 1403, 1403, 1440, 1440, 1445, 1445, 1464, 1464, 1495, 1495, 1673, 1673, 1698, 1698, 2867, 2867, 2966, 2966, 3019, 3019, 3034, 3034, 3081, 3081, 3097, 3097], "q = (1/2, 0, 1/2)": [64, 64, 77, 77, 112, 112, 113, 113, 125, 125, 141, 141, 151, 151, 160, 160, 211, 211, 262, 262, 335, 335, 401, 401, 560, 560, 581, 581, 606, 606, 656, 656, 701, 701, 803, 803, 923, 923, 950, 950, 981, 981, 1010, 1010, 1031, 1031, 1105, 1105, 1188, 1188, 1217, 1217, 1281, 1281, 1305, 1305, 1358, 1358, 1404, 1404, 1440, 1440, 1443, 1443, 1466, 1466, 1493, 1493, 1673, 1673, 1698, 1698, 2866, 2866, 2966, 2966, 3020, 3020, 3034, 3034, 3081, 3081, 3097, 3097], "q = (1/2, 1/2, 0)": [67, 67, 77, 77, 104, 104, 112, 112, 120, 120, 147, 147, 181, 181, 200, 200, 210, 210, 226, 226, 289, 289, 460, 460, 543, 543, 575, 575, 591, 591, 639, 639, 725, 725, 803, 803, 920, 920, 954, 954, 983, 983, 1019, 1019, 1037, 1037, 1104, 1104, 1191, 1191, 1214, 1214, 1293, 1293, 1310, 1310, 1353, 1353, 1393, 1393, 1438, 1438, 1445, 1445, 1479, 1479, 1498, 1498, 1648, 1648, 1718, 1718, 2863, 2863, 2981, 2981, 3021, 3021, 3032, 3032, 3082, 3082, 3097, 3097], "q = (0, 1/2, 1/2)": [75, 75, 101, 101, 104, 104, 111, 111, 116, 116, 148, 148, 181, 181, 194, 194, 212, 212, 228, 228, 289, 289, 458, 458, 544, 544, 577, 577, 585, 585, 638, 638, 726, 726, 804, 804, 919, 919, 954, 954, 984, 984, 1009, 1009, 1037, 1037, 1102, 1102, 1183, 1183, 1222, 1222, 1276, 1276, 1312, 1312, 1346, 1346, 1396, 1396, 1437, 1437, 1444, 1444, 1471, 1471, 1490, 1490, 1666, 1666, 1727, 1727, 2867, 2867, 2979, 2979, 3022, 3022, 3032, 3032, 3082, 3082, 3096, 3096], "q = (0, 0, 1/2)": [80, 80, 91, 91, 104, 104, 110, 110, 124, 124, 147, 147, 181, 181, 194, 194, 212, 212, 227, 227, 289, 289, 458, 458, 544, 544, 577, 577, 585, 585, 639, 639, 726, 726, 804, 804, 919, 919, 954, 954, 983, 983, 1010, 1010, 1036, 1036, 1103, 1103, 1184, 1184, 1221, 1221, 1275, 1275, 1312, 1312, 1348, 1348, 1395, 1395, 1437, 1437, 1445, 1445, 1470, 1470, 1491, 1491, 1664, 1664, 1726, 1726, 2866, 2866, 2983, 2983, 3020, 3020, 3032, 3032, 3082, 3082, 3096, 3096]}, "dispersion_cm-1": {"(ζ, 0, 0)": {"ζ = 0": [0, 0, 0, 57, 73, 101, 108, 108, 119, 125, 152, 154, 162, 170, 175, 180, 208, 219, 270, 271, 336, 337, 393, 406, 548, 555, 585, 586, 597, 597, 654, 660, 695, 695, 803, 803, 922, 926, 948, 950, 979, 987, 1009, 1033, 1036, 1041, 1105, 1108, 1188, 1191, 1223, 1232, 1260, 1271, 1308, 1317, 1351, 1378, 1396, 1407, 1440, 1442, 1445, 1452, 1458, 1470, 1489, 1497, 1657, 1668, 1679, 1732, 2865, 2866, 2936, 3013, 3017, 3020, 3031, 3032, 3082, 3082, 3096, 3097], "ζ = 1/4*": [44, 49, 65, 83, 98, 105, 110, 114, 123, 127, 145, 149, 153, 160, 184, 190, 207, 215, 233, 240, 326, 326, 428, 437, 546, 553, 577, 581, 593, 595, 643, 648, 712, 713, 802, 804, 921, 923, 951, 952, 980, 987, 1008, 1031, 1036, 1040, 1105, 1106, 1189, 1191, 1219, 1219, 1280, 1282, 1307, 1318, 1349, 1369, 1396, 1399, 1439, 1440, 1442, 1450, 1469, 1475, 1494, 1497, 1652, 1656, 1691, 1733, 2864, 2864, 2949, 3012, 3018, 3022, 3031, 3032, 3082, 3082, 3096, 3097], "ζ = 1/2": [64, 66, 91, 93, 94, 100, 111, 112, 119, 119, 145, 150, 178, 178, 199, 204, 206, 214, 224, 228, 289, 289, 454, 463, 539, 546, 573, 576, 590, 593, 638, 641, 724, 725, 801, 804, 919, 920, 953, 955, 981, 986, 1007, 1029, 1036, 1040, 1105, 1106, 1190, 1191, 1213, 1217, 1290, 1292, 1306, 1320, 1348, 1360, 1393, 1396, 1435, 1439, 1441, 1450, 1476, 1480, 1496, 1499, 1647, 1648, 1697, 1735, 2863, 2864, 2959, 3012, 3019, 3024, 3031, 3032, 3082, 3082, 3096, 3097]}, "(0, ζ, 0)": {"ζ = 0": [0, 0, 0, 57, 73, 101, 108, 108, 117, 126, 152, 154, 162, 170, 176, 176, 208, 219, 251, 270, 336, 337, 393, 406, 547, 555, 585, 586, 597, 601, 654, 655, 695, 695, 800, 804, 922, 926, 948, 950, 979, 987, 1015, 1022, 1036, 1041, 1105, 1108, 1189, 1190, 1224, 1230, 1260, 1271, 1308, 1317, 1355, 1358, 1396, 1407, 1439, 1442, 1452, 1453, 1459, 1461, 1489, 1497, 1657, 1668, 1730, 1731, 2865, 2866, 2932, 2939, 3017, 3020, 3031, 3032, 3082, 3082, 3096, 3096], "ζ = 1/4*": [20, 27, 36, 52, 67, 93, 105, 114, 118, 124, 153, 155, 161, 165, 177, 178, 210, 218, 254, 267, 336, 337, 396, 405, 548, 554, 585, 586, 598, 601, 654, 655, 695, 695, 800, 803, 923, 925, 948, 950, 980, 986, 1016, 1021, 1036, 1040, 1106, 1108, 1189, 1190, 1225, 1229, 1262, 1270, 1309, 1315, 1356, 1358, 1397, 1405, 1439, 1442, 1452, 1453, 1459, 1461, 1490, 1496, 1659, 1667, 1731, 1731, 2865, 2866, 2934, 2938, 3018, 3020, 3031, 3032, 3082, 3082, 3096, 3096], "ζ = 1/2": [38, 38, 50, 50, 70, 70, 111, 111, 121, 121, 157, 157, 159, 159, 178, 178, 214, 214, 260, 260, 337, 337, 400, 400, 551, 551, 586, 586, 599, 599, 654, 654, 695, 695, 802, 802, 924, 924, 949, 949, 983, 983, 1019, 1019, 1038, 1038, 1107, 1107, 1190, 1190, 1227, 1227, 1267, 1267, 1312, 1312, 1357, 1357, 1401, 1401, 1440, 1440, 1453, 1453, 1460, 1460, 1493, 1493, 1663, 1663, 1731, 1731, 2866, 2866, 2936, 2936, 3020, 3020, 3031, 3031, 3082, 3082, 3096, 3096]}, "(0, 0, ζ)": {"ζ = 0": [0, 0, 0, 57, 73, 101, 108, 108, 118, 125, 152, 154, 162, 170, 175, 177, 208, 219, 267, 270, 336, 337, 393, 406, 549, 555, 585, 586, 597, 598, 654, 658, 695, 695, 802, 803, 923, 926, 948, 950, 979, 987, 1009, 1025, 1036, 1041, 1105, 1108, 1188, 1190, 1223, 1225, 1260, 1271, 1308, 1317, 1351, 1360, 1396, 1407, 1442, 1443, 1445, 1452, 1458, 1464, 1489, 1497, 1657, 1668, 1679, 1753, 2865, 2866, 2936, 3006, 3017, 3020, 3032, 3033, 3082, 3082, 3096, 3096], "ζ = 1/4*": [35, 52, 78, 91, 108, 109, 110, 111, 117, 128, 147, 149, 159, 167, 181, 181, 208, 217, 236, 244, 324, 325, 422, 429, 549, 552, 581, 582, 590, 591, 645, 646, 712, 713, 803, 804, 921, 922, 951, 953, 980, 986, 1008, 1019, 1036, 1039, 1104, 1105, 1186, 1187, 1222, 1223, 1266, 1274, 1309, 1316, 1348, 1356, 1394, 1402, 1439, 1442, 1444, 1448, 1465, 1467, 1488, 1495, 1660, 1664, 1701, 1743, 2865, 2867, 2955, 3000, 3018, 3020, 3032, 3033, 3082, 3082, 3096, 3096], "ζ = 1/2": [80, 80, 91, 91, 104, 104, 110, 110, 124, 124, 147, 147, 181, 181, 194, 194, 212, 212, 227, 227, 289, 289, 458, 458, 544, 544, 577, 577, 585, 585, 639, 639, 726, 726, 804, 804, 919, 919, 954, 954, 983, 983, 1010, 1010, 1036, 1036, 1103, 1103, 1184, 1184, 1221, 1221, 1275, 1275, 1312, 1312, 1348, 1348, 1395, 1395, 1437, 1437, 1445, 1445, 1470, 1470, 1491, 1491, 1664, 1664, 1726, 1726, 2866, 2866, 2983, 2983, 3020, 3020, 3032, 3032, 3082, 3082, 3096, 3096]}}, "density_of_states": {"bin_width_cm-1": 200, "percent_of_modes": [19, 7, 9, 5, 10, 10, 11, 10, 5, 0, 0, 0, 0, 0, 5, 10]}, "mean_frequency_cm-1": 1122, "mean_frequency_by_element_cm-1": {"C": 910, "H": 1673, "O": 506}, "debye_temperature_of_the_mean_frequency_K": 2152, "widest_gap_cm-1": 1104, "branch_groups": [{"branches": 20, "range_cm-1": [0, 282], "kinetic_energy_percent": {"O": 61, "C": 29, "H": 10}}, {"branches": 2, "range_cm-1": [289, 338], "kinetic_energy_percent": {"O": 71, "C": 25}}, {"branches": 2, "range_cm-1": [393, 464], "kinetic_energy_percent": {"O": 74, "C": 18}}, {"branches": 2, "range_cm-1": [539, 560], "kinetic_energy_percent": {"H": 39, "C": 33, "O": 28}}, {"branches": 4, "range_cm-1": [573, 607], "kinetic_energy_percent": {"C": 45, "H": 33, "O": 22}}, {"branches": 2, "range_cm-1": [637, 663], "kinetic_energy_percent": {"O": 59, "C": 31, "H": 10}}, {"branches": 2, "range_cm-1": [695, 728], "kinetic_energy_percent": {"O": 58, "C": 29, "H": 12}}, {"branches": 2, "range_cm-1": [800, 806], "kinetic_energy_percent": {"H": 52, "C": 43}}, {"branches": 2, "range_cm-1": [918, 926], "kinetic_energy_percent": {"O": 45, "C": 40, "H": 15}}, {"branches": 2, "range_cm-1": [948, 955], "kinetic_energy_percent": {"C": 47, "O": 31, "H": 22}}, {"branches": 2, "range_cm-1": [979, 987], "kinetic_energy_percent": {"H": 94}}, {"branches": 4, "range_cm-1": [1006, 1047], "kinetic_energy_percent": {"H": 64, "C": 32}}, {"branches": 2, "range_cm-1": [1102, 1108], "kinetic_energy_percent": {"C": 69, "H": 29}}, {"branches": 2, "range_cm-1": [1183, 1191], "kinetic_energy_percent": {"H": 77, "C": 20}}, {"branches": 2, "range_cm-1": [1213, 1232], "kinetic_energy_percent": {"H": 58, "C": 26, "O": 16}}, {"branches": 2, "range_cm-1": [1260, 1293], "kinetic_energy_percent": {"C": 38, "H": 35, "O": 27}}, {"branches": 2, "range_cm-1": [1304, 1320], "kinetic_energy_percent": {"H": 83, "C": 13}}, {"branches": 2, "range_cm-1": [1345, 1379], "kinetic_energy_percent": {"H": 49, "C": 35, "O": 17}}, {"branches": 2, "range_cm-1": [1393, 1407], "kinetic_energy_percent": {"H": 65, "C": 28}}, {"branches": 6, "range_cm-1": [1435, 1480], "kinetic_energy_percent": {"H": 74, "C": 23}}, {"branches": 2, "range_cm-1": [1488, 1499], "kinetic_energy_percent": {"H": 53, "C": 34, "O": 14}}, {"branches": 4, "range_cm-1": [1647, 1752], "kinetic_energy_percent": {"C": 63, "O": 27, "H": 10}}, {"branches": 2, "range_cm-1": [2856, 2875], "kinetic_energy_percent": {"H": 92}}, {"branches": 8, "range_cm-1": [2932, 3083], "kinetic_energy_percent": {"H": 93}}, {"branches": 2, "range_cm-1": [3096, 3097], "kinetic_energy_percent": {"H": 92}}], "zero_point_energy_meV_per_atom": 208.6, "vibrational_free_energy_meV_per_atom": {"50 K": 208, "100 K": 207, "200 K": 202, "298 K": 193, "600 K": 146, "1000 K": 48}, "vibrational_entropy_J_per_K_mol_atoms": {"50 K": 1.1, "100 K": 3.3, "200 K": 7.3, "298 K": 10.5, "600 K": 19.0, "1000 K": 27.9}, "isochoric_heat_capacity_J_per_K_mol_atoms": {"50 K": 2.1, "100 K": 4.4, "200 K": 7.0, "298 K": 9.4, "600 K": 15.3, "1000 K": 19.4}, "isochoric_specific_heat_at_298_K_J_per_g_K": 1.11, "mean_on_site_force_constant_N_per_m": {"C": 867, "H": 220, "O": 502}, "rms_displacement_along_one_axis_at_298_K_Å": null, "rms_displacement_along_one_axis_at_0_K_Å": null, "rms_displacement_by_axis_at_298_K_Å": null}, "structure": {"cell": {"a": 5.348, "b": 8.669, "c": 4.879, "beta": 95.16}, "sites": [["C", "4e", 0.0847, 0.0674, 0.4751], ["C", "4e", 0.2634, 0.0338, 0.264], ["H", "4e", 0.0248, 0.6691, 0.0959], ["H", "4e", 0.1941, 0.1042, 0.6635], ["H", "4e", 0.4503, 0.618, 0.3973], ["O", "4e", 0.2492, 0.5809, 0.6151], ["O", "4e", 0.4367, 0.1407, 0.2526]], "relaxed_in": "r²SCAN+rVV10", "starting_structure": "a measured one from the Crystallography Open Database"}, "ground_state": {"method": "r²SCAN+rVV10", "program": "dft", "energy_above_hull_meV_per_atom": 96, "magnetic_order": "none"}, "notes_on_the_results": {"notes": ["No mode is imaginary at the wavevectors that were calculated. Between them the interpolation dips to 34i cm⁻¹ in a few modes, which is probably its own error. Calculated directly at q = (1/5, 0, 1/5), where it gave 34i, the lowest mode is 39 cm⁻¹.", "The zone's boundary is listed only where a wave doubles the cell. The softest mode there has 56% of its kinetic energy on O and 39% on C, and moves the atoms mostly along c.", "The displacements are unsettled and may be far off, and the sums at 50 to 200 K are less sure than the rest, since they rest on the longest waves, which the interpolation makes too soft.", "The remaining notes are on the crystal's structure and ground state.", "Its volume ends 7% smaller than in the measured structure from which it began. The calculation leaves out thermal and zero-point expansion.", "Learned potentials relaxed some other structures of this formula and put them higher, and DFT didn't calculate them, so one may still be lower."]}, "run_times": {"this_property": ["r²SCAN+rVV10 single point (28 atoms, 48 k-points): 23 s on 4 vCPUs (Intel Xeon).", "r²SCAN+rVV10 single point, 211 runs: from 3 s (28 atoms, 48 k-points) to 52 s (140 atoms, 12 k-points) on 16 vCPUs, summing to 37 min.", "r²SCAN DFPT permittivity and Born charges with their ground state (28 atoms, 40 k-points, further k-points of its own for the field's response): 7 s on 16 vCPUs (AMD EPYC).", "phonopy, phonon spectrum and thermal properties from given force constants (28 atoms): 32 s on 4 vCPUs (Intel Xeon).", "phonopy, phonon density of states from given force constants (28 atoms): 10 s on 4 vCPUs (Intel Xeon).", "phonopy, phonon dispersion from given force constants (28 atoms): 2 s on 4 vCPUs (Intel Xeon).", "Together these used 9.9 vCPU-hours."]}}